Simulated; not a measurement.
{"formula": "CdP4", "space_group": "P2_1/c", "property": "the band gap as a Kohn–Sham gap plus an explicit derivative discontinuity", "method": {"name": "the GLLB-SC potential, starting from the crystal as relaxed in r²SCAN", "program": "GPAW 26.7.0", "run_in": "GLLB-SC", "in_general": "Kuisma and colleagues' potential (2010) models exact exchange, and jumps when an electron is added. It runs self-consistently on the ground state's structure, in any antiferromagnetic order, without spin–orbit coupling. Against measured gaps (Tran and Blaha's list, 2017), at measured cells, ours err by 0.35 eV without bias for 29 common s–p semiconductors. They average 0.8 eV too high for 19 wide-gap insulators, and 0.9 too low for four copper(I) compounds. GPAW gives the levels and the discontinuity, and our own scripts find the band edges. Any check in JDFTx uses pseudopotentials from an atomic solver of our own, since it can't read GPAW's files."}, "values": {"band_gap_in_GLLB-SC_in_eV": 1.01, "excess_of_the_least_direct_gap_over_the_band_gap_in_GLLB-SC_in_eV": 0.16}, "structure": {"cell": {"a": 5.29, "b": 5.176, "c": 7.662, "beta": 99.48}, "sites": [["Cd", "2a", 0, 0, 0], ["P", "4e", 0.2622, 0.2104, 0.7517], ["P", "4e", 0.3995, 0.602, 0.1002]], "relaxed_in": "r²SCAN", "starting_structure": "a measured one from the Crystallography Open Database"}, "notes_on_the_results": {"notes": ["Band gap in GLLB-SC, by GPAW, on the structure that r²SCAN gave: 1.01 eV, indirect, from Γ to a point near k = (0.11, 0, −0.21). At their nearest, the two edges' k-points lie 0.20 Å⁻¹ apart. The least direct gap is 1.17 eV, at a point near k = (0.04, 0, −0.01). Here k is in the reciprocal axes of the conventional cell.", "The Kohn–Sham levels lie 0.71 eV apart, and the derivative discontinuity raises the empty ones by 0.30 eV.", "Band gap in r²SCAN itself, by our DFT code in the ground state: 0.62 eV, indirect, from Γ to a point near k = (0.11, 0, −0.21)."]}, "run_times": {"this_calculation": ["GPAW, GLLB-SC ground state and band-edge search (10 atoms, 90 k-points): 2.8 min on 16 vCPUs (Intel Xeon)."]}}